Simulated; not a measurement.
{"formula": "La3V2N6", "space_group": "I4/mmm", "property": "dilute substitutional solute", "of": {"solute": "B", "on_the_site_of": "N"}, "method": {"name": "r²SCAN supercell, relaxed in a fixed cell and corrected for its strain", "program": "dft", "known_error": "In pure non-magnetic metals, plain r²SCAN missed 22 measured heats of solution by 0.13 eV on average and up to 0.5, 32 changes of volume by 0.6 Å³ and up to 3.8, with transition metals' the worst, and 18 bindings with a vacancy by 0.07 eV and up to 0.2, and all three heats at saturation were 0.3 to 0.7 eV too high; no compound was checked."}, "notes": ["One atom of B took the place of one of N in a supercell of 99 atoms that repeats every 11.7 Å, and the atoms were relaxed in the fixed cell. Each of two unlike sites was calculated.", "An element's sites are numbered in the order in which the structure lists them."], "structure": {"cell": {"a": 3.898, "c": 20.021}, "sites": [["La", "2a", 0, 0, 0], ["La", "4e", 0, 0, 0.1774], ["V", "4e", 0, 0, 0.3964], ["N", "4e", 0, 0, 0.3071], ["N", "8g", 0, 0.5, 0.0872]], "relaxed_in": "r²SCAN", "starting_structure": "a measured one from the Crystallography Open Database"}, "values": {"replaces": "N", "site": ["N", "4e", 0, 0, 0.3071], "heat_of_solution_from_its_element_eV": 1.55, "chemical_potential_of_the_replaced_atom_for_that_heat_from_its_element_eV": -1.93, "heat_of_solution_at_saturation_eV": 2.78, "change_of_volume_Å3_per_solute_atom": 6.3}, "ground_state": {"method": "r²SCAN", "program": "dft", "energy_above_hull_meV_per_atom": 0, "magnetic_order": "none"}, "notes_on_the_results": {"notes": ["Its heat of solution on N1 is 1.55 eV, counted from α-rhombohedral B (space group R-3m). That is for the growth of the host that favours the solute most, with a chemical potential, counted from the element at 0 K, of −1.93 eV for N, in equilibrium with solid La₂VN₃ (structure by analogy) and solid VN from the Materials Project. The heat would be 1.76 eV on N2. At saturation the heat on N1 is 2.78 eV, with chemical potentials, counted from the elements at 0 K, of −1.22 eV for B and −1.93 eV for N, in equilibrium with solid La₂VN₃ (structure by analogy), solid VN from the Materials Project and solid La₃B₂N₅ from the Materials Project. That heat depends on how stable solid La₂VN₃ really is, for which only a predicted structure was used. The higher the heat at saturation, the less dissolves there. The other elements' sites weren't calculated, and may be cheaper.", "With the B on N1, relaxing moves the nearest atom, V, by 0.12 Å outwards. The B stays on the site, and as nearest neighbours has 1 V at 1.92 Å. By the cell's stress and the host's bulk modulus, each atom of B would swell the crystal by 6.3 Å³, or 46% of a mean atom's volume. For the fixed cell's strain, 0.01 eV has been taken off its energy there. This state has no moments, and no run started with one on the solute.", "On N2 the B would change the volume by +4.9 Å³, has a moment of 0.11 μB, and has 2 V at 2.07 Å.", "No site between the atoms was calculated. Each cell was relaxed again after the B had been pushed 0.3 Å off its place, so that no symmetry could hold it. That gained no more than 0.02 eV. A lower form may still have been missed. Zero-point motion and the entropy of vibrations are left out."]}, "run_times": {"this_property": ["Choice of a supercell: 3 s on 16 vCPUs (AMD EPYC).", "r²SCAN single point, 3 runs (11 atoms, 1,125 k-points): 18 to 25 s each on 4 vCPUs (AMD EPYC), summing to 64 s.", "r²SCAN single point, 4 runs (99 atoms): from 1.7 min (16 k-points, spin-polarised) to 7.9 min (5×5×5 k-mesh, spin-polarised) on 16 vCPUs, summing to 14 min.", "r²SCAN relaxation in a fixed cell, 7 runs (99 atoms, 16 k-points): from 51 s (5 steps) to 5.2 min (spin-polarised, 8 steps) on 16 vCPUs (AMD EPYC), summing to 14 min.", "Together these used 7.6 vCPU-hours.", "Its runs, timed or not, include those on the perfect crystal, but not any shared ones behind its elements' energies and its competing phases."]}}